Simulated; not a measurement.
{"formula": "SrP2", "space_group": "P2_1/c", "property": "point defect", "of": {"defect": "Sr vacancy", "site": ["Sr", "2a", 0, 0, 0]}, "method": {"name": "HSE06 supercell at one k-point, with the atoms held where r²SCAN left them after a search in PBEsol, and corrected for its size", "program": "VASP 6.6.1, with our DFT code for the band gap and the permittivities, and pydefect 0.10.1 for the correction", "known_error": "This sort of defect wasn't checked systematically, but donors' levels deeper than 0.1 eV were 0.3 eV from measured ones on average, and anion vacancies' 0.5 eV."}, "notes": ["Charges from +2 to −2 were calculated, in a supercell of 54 atoms whose images lie 9.9 Å apart. There, at one mean-value k-point, away from Γ, VASP relaxed twelve defect structures with PBEsol, and then, with r²SCAN, the best at each charge that the defect held. A relaxation stops, often at its first step in the second functional, once it is predicted to gain under 4 meV more in the first or 8 meV in the second, and that gain is counted. One that runs out of steps may have up to 50 meV left. The size correction (after Kumagai and Oba) uses a static permittivity of 13.2 to 17.2 by axis. Of two sites it is on the one that is lowest at a charge of 0, by 0.19 eV in PBEsol. Its other charges were started only there, and on another site its levels may differ.", "VASP then ran HSE06 on one of the defect's structures and on the perfect cell, with the atoms held. Those are the states that were stable in r²SCAN or might become so, and the hybrid hasn't tested any other charge. The valence-band top is the perfect cell's highest level, moved by r²SCAN's step from its k-point to the true top, and the gap of 1.5 eV is HSE06's by our DFT code."], "caution": "Some of these results are doubtful; see the notes after them.", "values": {"host_band_gap_eV": 1.45, "stable_charges": null, "transition_levels": [{"charges": "0/-1", "above_valence_band_eV": null, "below_conduction_band_eV": null}, {"charges": "-1/-2", "above_valence_band_eV": null, "below_conduction_band_eV": null}]}, "structure": {"cell": {"a": 6.152, "b": 11.947, "c": 7.499, "beta": 126.8}, "sites": [["Sr", "2a", 0, 0, 0], ["Sr", "4e", 0.2907, 0.1667, 0.6869], ["P", "4e", 0.1609, 0.6932, 0.3326], ["P", "4e", 0.2912, 0.6319, 0.9345], ["P", "4e", 0.4309, 0.6017, 0.2831]], "relaxed_in": "r²SCAN", "starting_structure": "a calculated one from the Materials Project"}, "ground_state": {"method": "r²SCAN", "program": "our DFT code", "energy_above_hull_meV_per_atom": 0, "magnetic_order": "none"}, "notes_on_the_results": {"notes": ["As the Fermi level rises through the gap, the defect's charge seems to go from 0 to −1, then −2. (0/−1) isn't settled: at a charge of 0, a further hole may well be held like the one before it, but this method can't show by how much. (−1/−2) isn't settled: at a charge of −1, its hole might trap itself in so polar a crystal, and no distortion that would trap it was calculated. It isn't known whether the defect can turn positive.", "Counting from the valence-band top, the study from r²SCAN's energies, in the same gap, has (0/−1) not settled; (−1/−2) not settled. Not all of that study's levels are settled.", "At a charge of −2, its 6 nearest P (at first 3.05 to 3.09 Å away) move by under 0.05 Å on average.", "The study in r²SCAN has these doubts, which the hybrid hasn't tested. Two or more of the vacancy's holes can bond the anions around it in many ways, and the search began from few of those. In our tests on cations' vacancies a wider one lowered some states by over 1 eV, and changed the stable charges of 25 of 38, mostly by adding a positive one low in the gap. So at the charges that hold that many holes the energy may be too high, and a stable charge or a level may be missing or wrong.", "The remaining notes are on the crystal's structure and ground state.", "At its size, the gap in r²SCAN is typically 20 to 40% too narrow, by our tests, and can be under half the real one."]}, "run_times": {"this_property": ["Our DFT code, r²SCAN single point (18 atoms, 20 k-points): 11 s on 4 vCPUs (AMD EPYC).", "Our DFT code, HSE06 single point with band energies (18 atoms, 40 k-points, bands at 5 k-points): 1.8 min on 32 vCPUs (AMD EPYC).", "Our DFT code, r²SCAN single point with band energies (18 atoms, 48 k-points, bands at 4 k-points): 16 s on 4 vCPUs (AMD EPYC).", "Our DFT code, r²SCAN DFPT Γ-point phonons, permittivity and Born charges with their ground state (18 atoms, 60 k-points, further k-points of its own for the field's response): 1.9 min on 16 vCPUs (AMD EPYC).", "pydefect, finite-size charge corrections, 10 runs: 2 to 3 s each on 4 vCPUs, summing to 28 s.", "Its runs, timed or not, include those on the perfect crystal, and the semilocal search for the defect's structures."]}}